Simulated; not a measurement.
{"formula": "LiPrW2O8", "space_group": "P-1", "property": "electric field gradients and quadrupole couplings", "method": {"name": "r²SCAN", "program": "our DFT code", "known_error": "In our tests on 74 crystals, 83 quadrupole couplings of various elements lay typically 10% from the measured ones, and within 25% four times in five, though small ones can be far off."}, "notes": ["The gradients are for atoms at rest. Vzz is the tensor's principal value of largest size. A coupling is the size of eQVzz/h, for the isotope's tabulated quadrupole moment Q (Stone, IAEA, INDC(NDS)-0833, 2021). A site's number counts its element's sites in the structure's order.", "Spin–orbit coupling is left out, which can move the gradients at and beside W. In our tests it moved some heavy elements' by next to nothing, and Bi's in Bi₂Se₃ by over half.", "We haven't compared a gradient at W1 and W2 with measurement, so the known error doesn't cover it.", "Any hyperfine field from the 4f moments of Pr is left out.", "The remaining notes are on the crystal's structure and ground state.", "Pr is calculated as trivalent, with its 4f electrons held in the core, so their moment and levels are left out. Its PAW file is pslibrary's, regenerated with an added f projector that was set by agreement with VASP.", "Pr's filled 4f level can really lie above the anions' bands, and narrow the gap greatly.", "The gap in r²SCAN is usually too narrow, unless a real 4f level lies inside it.", "The ground state's values with spin–orbit coupling are our DFT code's without it, plus the changes that VASP finds in r²SCAN, since our DFT code can't add it with our PAW files that hold 4f electrons in the core."], "caution": "Some of these results are doubtful; see the notes after them.", "structure": {"cell": {"a": 7.102, "b": 7.376, "c": 7.535, "alpha": 114.26, "beta": 115.34, "gamma": 91.09}, "sites": [["Li", "2i", 0.2537, 0.1717, 0.0007], ["Pr", "2i", 0.1816, 0.7873, 0.4583], ["W", "2i", 0.2568, 0.7944, 0.0261], ["W", "2i", 0.3565, 0.401, 0.7154], ["O", "2i", 0.0409, 0.8047, 0.0912], ["O", "2i", 0.1397, 0.4935, 0.8057], ["O", "2i", 0.181, 0.1476, 0.5695], ["O", "2i", 0.1805, 0.8658, 0.8098], ["O", "2i", 0.2923, 0.4895, 0.5185], ["O", "2i", 0.3861, 0.6699, 0.2571], ["O", "2i", 0.4448, 0.0324, 0.2471], ["O", "2i", 0.4848, 0.3275, 0.0125]], "relaxed_in": "r²SCAN", "starting_structure": "a measured one from the Crystallography Open Database"}, "values": {"sites": {"Li": {"Vzz_1e21_V_per_m2": -0.22, "asymmetry": 0.76, "Vzz_axis": "at 24° to its shortest bond (to O)", "isotope": "7Li", "quadrupole_coupling_size_MHz": 0.216, "highest_NQR_line_MHz": 0.118}, "Pr": {"Vzz_1e21_V_per_m2": null}, "W1": {"Vzz_1e21_V_per_m2": 25.1, "asymmetry": 0.54}, "W2": {"Vzz_1e21_V_per_m2": 27.1, "asymmetry": 0.42}, "O1": {"Vzz_1e21_V_per_m2": -1.21, "asymmetry": 0.66, "isotope": "17O", "quadrupole_coupling_size_MHz": 0.747, "highest_NQR_line_MHz": 0.209}, "O2": {"Vzz_1e21_V_per_m2": -3.01, "asymmetry": 0.42, "isotope": "17O", "quadrupole_coupling_size_MHz": 1.87, "highest_NQR_line_MHz": 0.542}, "O3": {"Vzz_1e21_V_per_m2": -2.37, "asymmetry": 0.84, "isotope": "17O", "quadrupole_coupling_size_MHz": 1.47, "highest_NQR_line_MHz": 0.399}, "O4": {"Vzz_1e21_V_per_m2": -1.47, "asymmetry": 0.77, "isotope": "17O", "quadrupole_coupling_size_MHz": 0.911, "highest_NQR_line_MHz": 0.25}, "O5": {"Vzz_1e21_V_per_m2": 1.15, "asymmetry": 0.78, "isotope": "17O", "quadrupole_coupling_size_MHz": 0.713, "highest_NQR_line_MHz": 0.196}, "O6": {"Vzz_1e21_V_per_m2": -1.78, "asymmetry": 0.92, "isotope": "17O", "quadrupole_coupling_size_MHz": 1.1, "highest_NQR_line_MHz": 0.295}, "O7": {"Vzz_1e21_V_per_m2": 2.25, "asymmetry": 0.22, "isotope": "17O", "quadrupole_coupling_size_MHz": 1.39, "highest_NQR_line_MHz": 0.413}, "O8": {"Vzz_1e21_V_per_m2": -2.36, "asymmetry": 0.75, "isotope": "17O", "quadrupole_coupling_size_MHz": 1.46, "highest_NQR_line_MHz": 0.402}}}, "ground_state": {"method": "r²SCAN", "program": "our DFT code", "energy_above_hull_meV_per_atom": 0, "magnetic_order_without_4f_moments": "none"}, "notes_on_the_results": {"notes": ["In 10²¹ V/m², Vzz comes out as +6.44 (asymmetry 0.56) at Pr. That isn't given as a value, since the 4f electrons are frozen as a round shell, which leaves out their own gradient.", "Where the asymmetry is near 1, Vzz's sign and axis say little.", "The remaining notes are on the crystal's structure and ground state.", "Learned potentials relaxed some other structures of this formula and put them higher, and DFT didn't calculate them, so one may still be lower."]}, "run_times": {"this_property": ["Our DFT code, r²SCAN single point with electric field gradients (24 atoms, 144 k-points): 22 s on 16 vCPUs (AMD EPYC)."]}}